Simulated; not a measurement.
{"formula": "YRhIrGa2", "space_group": "I-4m2", "property": "electric field gradients and quadrupole couplings", "method": {"name": "r²SCAN", "program": "dft", "known_error": "These runs use's own PAW data, which differ from the ground state's."}, "notes": ["The gradients are for atoms at rest. Vzz is the tensor's principal value of largest size. A coupling is the size of eQVzz/h, for the isotope's tabulated quadrupole moment Q (Stone, IAEA, INDC(NDS)-0833, 2021).", "Spin–orbit coupling is left out, which can move the gradients at and beside Ir. In our tests it moved some heavy elements' by next to nothing, and Bi's in Bi₂Se₃ by over half."], "caution": "Some of these results are doubtful; see the notes after them.", "structure": {"cell": {"a": 4.227, "c": 9.888}, "sites": [["Y", "2a", 0, 0, 0], ["Rh", "2c", 0, 0.5, 0.25], ["Ir", "2d", 0, 0.5, 0.75], ["Ga", "4e", 0, 0, 0.3744]], "relaxed_in": "r²SCAN", "starting_structure": "a calculated one from the Alexandria database"}, "values": {"sites": {"Y": {"Vzz_1e21_V_per_m2": -7.98, "asymmetry": 0.0}, "Rh": {"Vzz_1e21_V_per_m2": 4.12, "asymmetry": 0.0}, "Ir": {"Vzz_1e21_V_per_m2": 11.0, "asymmetry": 0.0, "Vzz_axis": "along c", "isotope": "191Ir", "quadrupole_coupling_size_MHz": 218, "highest_NQR_line_MHz": 109}, "Ga": {"Vzz_1e21_V_per_m2": -2.71, "asymmetry": 0.55, "isotope": "69Ga", "quadrupole_coupling_size_MHz": 11.2, "highest_NQR_line_MHz": 5.87}}}, "ground_state": {"method": "r²SCAN", "program": "dft", "energy_above_hull_meV_per_atom": 13, "magnetic_order": "none"}, "notes_on_the_results": {"notes": ["By Löwdin's projections in the DFT code, Ir's d orbitals hold 8.10 electrons, and dxy + dx²−y² − (dxz + dyz)/2 − dz² is −0.11, with z along the axis of Vzz. These counts move charge from anions to cations, so they compare only between sites with like neighbours, and to about 0.03 electron. A positive imbalance makes Vzz more positive, but uneven p orbitals, which aren't counted, often outweigh it.", "The gradient at Ir is less sure than the known error says.", "At Y, Rh and Ga, a coarser mesh of k-points may change the gradient by up to a quarter, or by 0.04 × 10²¹ V/m² where it is small."]}, "run_times": {"this_property": ["r²SCAN single point with electric field gradients (5 atoms, 4,500 k-points): 43 s on 4 vCPUs (Intel Xeon).", "r²SCAN single point with electric field gradients on a coarser k-mesh as a check (5 atoms, 2,025 k-points): 46 s on 4 vCPUs (Intel Xeon).", "r²SCAN single point (5 atoms, 972 k-points): 14 s on 4 vCPUs (AMD EPYC).", "Together these used 6.9 vCPU-minutes."]}}